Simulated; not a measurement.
{"material": "amorphous SiO₂/largely crystalline HfO₂ with an oxide layer of 75% Al and 25% Ca", "family": "dipole layers between amorphous silica and largely crystalline hafnia", "design": {"dopant": "Ca", "codopant": "Al", "share": 75}, "added_cations_1e14_per_cm2": {"Al": 5.44, "Ca": 1.81}, "method": "Learned potentials made this structure. NEP89 quenched the two films, and PET-MAD relaxed them, and then, with every mass set to 25 u, melted the middle of the stack at 5000 K, held it at 3200 K for 4.5 ps, cooled it to 1400 K in 9 ps and then to 100 K, and relaxed it. r²SCAN at 500 eV (PAW, Γ point, dipole correction) then relaxed it for up to 12 steps, towards 0.12 eV/Å. Atoms tagged 0 stayed where the potentials put them, and those tagged 2 moved as one body. The undoped stacks' and crystalline oxides' values were calculated beforehand in the DFT code, with the same PAW files. A threshold shift is the vacuum step of a blank, which is the same stack with a layer of HfO₂, less this stack's.", "check_against_measurements": "This method missed its check: for six elements, differences between mean shifts were 0.32 V off, where 0.25 was allowed and predicting no change gives 0.44. That supports a large change's direction, and not its size. The other quantities are unchecked. Measured with Al alone, in other stacks: +40 mV for each 10¹⁴/cm² (Suarez-Segovia et al., IEEE Electron Device Letters), and +0.12 V for 0.56 nm of its oxide (Zheng et al., IEEE Transactions on Electron Devices, 2022). No measured shift was compared for Ca.", "limits": "There is no silicon channel, gate metal or fixed charge, and the layer was put at the interface by hand. The potentials have no explicit long-range electrostatics. PET-MAD's energies favour large dipoles more than r²SCAN's do, so it probably exaggerates differences between layers. The slab's free faces can set its gap. The melt's height is fixed by an assumed volume for each oxide, which the added thickness mostly repeats.", "note": "This is one small glass. Its step scatters from glass to glass by 0.6 to 1.2 V, depending on the layer, so only the mean of many is a prediction. A state's shares are as the DFT code divides it among the atoms, and another division would give other shares.", "zero_of_the_shifts": "The blank only adds HfO₂ to HfO₂, which should shift nothing, yet its vacuum step lies 0.26 ± 0.05 V from that of the stack with no layer, for an unknown cause. So the zero of these shifts is unsure by about that much, and those from the blank were mostly more negative than the measured ones. This layer's mean shift is negative from the blank and positive from the stack with no layer, so the calculation doesn't show which way it moves a threshold.", "threshold_shift_of_all_cells_V": {"mean": -0.211, "standard_error": 0.076, "cells": 126, "mean_from_the_stack_with_no_layer": 0.06}, "r2SCAN": {"vacuum_step_hafnia_less_silica_eV": -1.588, "slab_gap_eV": 4.092, "highest_filled_state_shares": {"O": 0.95, "Si": 0.04, "Hf": 0.01, "Al": 0.01, "Ca": 0.0}, "lowest_empty_state_shares": {"O": 0.4, "Si": 0.0, "Hf": 0.6, "Al": 0.0, "Ca": 0.0}, "threshold_shift_V": -0.072, "largest_force_left_eV_per_angstrom": 0.11, "dopants": {"Al": {"effective_coordination_number": 4.13, "oxygen_bond_angstrom": 1.803, "share_of_its_oxygens_on_Si": 0.39, "share_of_its_oxygens_on_Hf": 0.7}, "Ca": {"effective_coordination_number": 4.69, "oxygen_bond_angstrom": 2.33, "share_of_its_oxygens_on_Si": 0.58, "share_of_its_oxygens_on_Hf": 0.67}}, "Si_O_Si_bridges": 39, "oxygens_on_one_Si": 18, "O_O_bonds": 0}, "structure_from_the_learned_potentials": {"cell_angstrom": [10.5, 10.5, 29.0], "elements": "O O O O O O Si O O O O Si O Si O O O O O O Si Si O O O Si O O Si Si O O Si O O O Si Si O O O Si O Si O Si O O O O O Si Si Si O O Si Si O Si O Si O Si O O O Si O O O Si O Hf Hf O O Hf O Hf Hf O O Hf O O Hf O O O O O Hf Hf Hf O O O O O O Hf O Hf O O O Hf O Hf O Hf Hf Hf O O Hf O O O O O O Hf O O O O O O O O Hf O O O Hf Hf O O Hf Hf O O O Al O O Ca Ca Al Al O Al O O Al O O O O O Al", "tags": "0111001010010010101010111001010000101100101101000110011100100100110111011222112211222222211111112221222212221112211111212111122211211221212221111111111111111111111", "positions_angstrom": [[5.513, 0.102, 5.771], [9.463, 0.684, 9.964], [0.242, 5.543, 12.765], [6.451, 7.157, 10.378], [1.048, 9.253, 6.534], [4.401, 6.578, 8.659], [4.335, 3.28, 9.959], [0.268, 1.223, 5.73], [3.617, 2.171, 16.626], [9.171, 1.807, 7.716], [7.974, 6.078, 5.601], [1.502, 0.777, 14.379], [6.774, 4.021, 6.58], [9.333, 6.546, 8.343], [8.102, 0.882, 12.176], [2.059, 8.61, 8.848], [8.424, 8.985, 10.869], [5.366, 3.629, 8.661], [9.088, 6.573, 9.965], [2.837, 3.448, 9.221], [5.118, 7.674, 9.601], [8.251, 4.642, 6.38], [2.274, 0.129, 15.668], [8.104, 6.696, 12.285], [4.541, 4.385, 11.207], [6.03, 10.327, 8.785], [4.247, 4.987, 6.617], [6.674, 0.256, 10.18], [10.263, 1.562, 8.868], [2.41, 8.74, 10.417], [8.074, 7.434, 7.788], [4.642, 2.486, 6.362], [9.298, 1.867, 6.096], [9.106, 3.44, 5.658], [9.205, 9.052, 16.073], [2.879, 0.58, 6.27], [3.712, 0.574, 16.264], [1.436, 6.214, 11.865], [4.71, 0.629, 8.244], [7.489, 8.835, 5.675], [0.022, 0.03, 14.242], [4.408, 0.924, 6.654], [1.386, 7.693, 11.19], [9.267, 10.436, 15.3], [7.22, 0.104, 7.731], [5.136, 4.43, 12.757], [5.75, 8.758, 8.548], [9.016, 5.047, 7.769], [2.831, 7.26, 6.714], [1.738, 2.661, 11.527], [2.262, 10.26, 10.778], [1.318, 0.357, 6.65], [1.547, 7.996, 7.44], [1.575, 3.56, 10.221], [2.716, 6.34, 12.846], [1.324, 5.144, 10.584], [7.268, 7.373, 6.355], [4.265, 6.544, 7.037], [2.562, 0.687, 13.201], [5.257, 3.793, 7.049], [1.049, 0.831, 8.187], [6.992, 6.83, 13.548], [5.643, 7.14, 6.395], [7.098, 10.354, 6.119], [4.251, 1.87, 10.741], [3.989, 8.249, 10.6], [0.276, 7.023, 7.723], [8.186, 0.107, 10.808], [5.73, 5.944, 12.999], [0.164, 3.038, 9.514], [8.124, 0.929, 5.458], [7.962, 7.466, 10.86], [3.789, 10.169, 17.723], [0.522, 1.86, 23.112], [0.523, 7.115, 23.11], [5.775, 3.014, 23.533], [9.46, 1.194, 16.303], [3.229, 6.043, 14.679], [9.276, 8.265, 23.535], [9.273, 9.7, 22.006], [8.584, 2.697, 17.161], [3.711, 7.796, 18.772], [2.267, 8.263, 23.536], [7.522, 7.117, 23.115], [7.522, 0.611, 21.525], [4.022, 0.611, 21.523], [2.273, 4.45, 22.013], [5.773, 8.265, 23.542], [9.273, 5.823, 23.484], [5.792, 4.654, 19.919], [4.029, 4.842, 17.653], [1.051, 2.177, 18.298], [9.562, 8.519, 17.948], [0.402, 0.71, 19.359], [7.556, 0.537, 19.334], [9.3, 4.544, 19.9], [7.526, 3.337, 21.719], [4.022, 5.862, 21.528], [0.526, 5.854, 21.53], [5.014, 0.274, 15.346], [0.524, 3.328, 21.721], [4.022, 7.113, 23.114], [5.77, 0.573, 23.48], [2.271, 9.698, 22.005], [1.151, 2.35, 14.629], [0.522, 8.578, 21.712], [2.275, 5.821, 23.485], [5.774, 4.454, 22.009], [2.366, 10.028, 19.858], [2.619, 3.3, 18.108], [1.082, 4.875, 17.746], [5.772, 9.702, 22.011], [9.276, 4.452, 22.012], [7.565, 5.613, 19.382], [7.54, 9.394, 18.187], [6.247, 3.258, 12.814], [0.208, 3.96, 14.25], [5.562, 10.195, 19.761], [2.27, 3.01, 23.541], [6.868, 1.917, 18.034], [4.023, 3.336, 21.724], [7.336, 2.766, 15.534], [2.361, 4.835, 19.882], [4.227, 5.882, 19.33], [4.222, 4.337, 14.135], [9.271, 0.57, 23.479], [4.023, 8.585, 21.726], [0.522, 0.604, 21.527], [7.708, 4.819, 17.502], [9.335, 9.846, 19.867], [7.521, 5.864, 21.531], [1.083, 7.433, 18.466], [5.544, 8.705, 18.107], [9.273, 3.013, 23.538], [5.771, 5.823, 23.483], [0.707, 9.783, 17.961], [7.523, 1.867, 23.108], [0.401, 5.737, 19.409], [7.522, 8.585, 21.724], [2.271, 0.568, 23.477], [4.021, 1.863, 23.109], [7.608, 2.14, 13.648], [9.153, 1.753, 19.029], [5.822, 8.416, 16.259], [7.731, 0.135, 14.673], [2.801, 1.208, 11.568], [9.575, 4.146, 15.852], [9.126, 3.32, 13.139], [9.275, 4.605, 11.33], [5.532, 3.35, 16.662], [3.92, 0.524, 19.647], [6.269, 9.534, 14.977], [9.888, 6.724, 16.68], [1.147, 6.322, 16.677], [2.563, 7.267, 16.143], [6.504, 8.346, 13.687], [8.621, 5.619, 16.155], [6.087, 6.976, 18.957], [9.082, 6.98, 19.223], [7.656, 6.13, 14.828], [1.538, 5.224, 15.178], [3.659, 2.18, 19.307], [2.282, 8.847, 18.364]]}, "structure_after_r2SCAN": {"cell_angstrom": [10.5, 10.5, 29.0], "elements": "O O O O O O Si O O O O Si O Si O O O O O O Si Si O O O Si O O Si Si O O Si O O O Si Si O O O Si O Si O Si O O O O O Si Si Si O O Si Si O Si O Si O Si O O O Si O O O Si O Hf Hf O O Hf O Hf Hf O O Hf O O Hf O O O O O Hf Hf Hf O O O O O O Hf O Hf O O O Hf O Hf O Hf Hf Hf O O Hf O O O O O O Hf O O O O O O O O Hf O O O Hf Hf O O Hf Hf O O O Al O O Ca Ca Al Al O Al O O Al O O O O O Al", "tags": "0111001010010010101010111001010000101100101101000110011100100100110111011222112211222222211111112221222212221112211111212111122211211221212221111111111111111111111", "positions_angstrom": [[5.513, 0.102, 5.771], [9.45, 0.644, 9.933], [0.45, 5.49, 12.769], [6.423, 7.138, 10.411], [1.048, 9.253, 6.534], [4.401, 6.578, 8.659], [4.387, 3.298, 9.931], [0.268, 1.223, 5.73], [4.479, 2.094, 16.536], [9.171, 1.807, 7.716], [7.974, 6.078, 5.601], [2.23, 0.646, 14.366], [6.774, 4.021, 6.58], [9.333, 6.546, 8.343], [8.109, 0.748, 12.175], [2.059, 8.61, 8.848], [8.446, 8.902, 10.853], [5.366, 3.629, 8.661], [9.086, 6.514, 9.948], [2.837, 3.448, 9.221], [5.111, 7.686, 9.601], [8.251, 4.642, 6.38], [3.11, 0.02, 15.594], [8.182, 6.497, 12.194], [4.921, 4.347, 11.126], [6.03, 10.327, 8.785], [4.247, 4.987, 6.617], [6.684, 0.205, 10.185], [10.263, 1.562, 8.868], [2.404, 8.785, 10.415], [8.074, 7.434, 7.788], [4.642, 2.486, 6.362], [9.298, 1.867, 6.096], [9.106, 3.44, 5.658], [9.988, 8.874, 15.957], [2.879, 0.58, 6.27], [4.548, 0.506, 16.161], [1.548, 6.202, 11.792], [4.71, 0.629, 8.244], [7.489, 8.835, 5.675], [0.79, -0.147, 14.194], [4.408, 0.924, 6.654], [1.418, 7.715, 11.206], [10.018, 10.276, 15.216], [7.22, 0.104, 7.731], [5.542, 4.299, 12.648], [5.75, 8.758, 8.548], [9.016, 5.047, 7.769], [2.831, 7.26, 6.714], [1.878, 2.741, 11.626], [2.205, 10.312, 10.774], [1.318, 0.357, 6.65], [1.547, 7.996, 7.44], [1.601, 3.561, 10.251], [2.977, 6.216, 12.541], [1.336, 5.152, 10.506], [7.268, 7.373, 6.355], [4.265, 6.544, 7.037], [3.188, 0.614, 13.104], [5.257, 3.793, 7.049], [1.049, 0.831, 8.187], [7.331, 6.714, 13.61], [5.643, 7.14, 6.395], [7.098, 10.354, 6.119], [4.326, 1.882, 10.672], [3.994, 8.32, 10.581], [0.276, 7.023, 7.723], [8.201, 0.024, 10.782], [5.906, 5.885, 13.268], [0.2, 2.972, 9.601], [8.124, 0.929, 5.458], [7.964, 7.387, 10.835], [4.686, 10.097, 17.609], [1.434, 1.729, 22.978], [1.435, 6.984, 22.976], [6.687, 2.882, 23.399], [10.206, 0.995, 16.266], [3.796, 5.906, 14.271], [10.189, 8.133, 23.401], [10.186, 9.569, 21.872], [9.466, 2.568, 17.082], [4.558, 7.672, 18.624], [3.18, 8.131, 23.402], [8.434, 6.985, 22.981], [8.434, 0.48, 21.391], [4.934, 0.479, 21.389], [3.185, 4.318, 21.879], [6.685, 8.133, 23.408], [10.185, 5.691, 23.35], [6.685, 4.502, 19.77], [4.852, 4.719, 17.582], [1.85, 2.046, 18.046], [10.435, 8.378, 17.813], [1.311, 0.599, 19.21], [8.482, 0.384, 19.251], [10.196, 4.42, 19.757], [8.438, 3.206, 21.585], [4.935, 5.731, 21.394], [1.438, 5.722, 21.396], [5.809, 0.245, 15.181], [1.436, 3.196, 21.587], [4.934, 6.982, 22.98], [6.682, 0.442, 23.346], [3.184, 9.566, 21.871], [1.827, 2.186, 14.659], [1.435, 8.446, 21.578], [3.188, 5.689, 23.351], [6.686, 4.322, 21.875], [3.258, 9.879, 19.728], [3.411, 3.194, 17.956], [1.899, 4.737, 17.592], [6.684, 9.57, 21.877], [10.189, 4.32, 21.878], [8.454, 5.504, 19.259], [8.432, 9.226, 18.136], [6.934, 3.472, 12.7], [0.892, 3.724, 14.009], [6.445, 10.085, 19.642], [3.183, 2.878, 23.407], [7.774, 1.789, 18.036], [4.935, 3.204, 21.59], [8.035, 2.625, 15.553], [3.221, 4.718, 19.745], [5.103, 5.763, 19.208], [4.449, 4.008, 13.797], [10.184, 0.439, 23.345], [4.936, 8.453, 21.592], [1.434, 0.472, 21.393], [8.535, 4.675, 17.401], [10.275, 9.718, 19.741], [8.434, 5.732, 21.397], [1.919, 7.311, 18.285], [6.423, 8.599, 18.036], [10.185, 2.881, 23.404], [6.683, 5.691, 23.349], [1.584, 9.666, 17.818], [8.435, 1.736, 22.974], [1.278, 5.629, 19.267], [8.434, 8.453, 21.59], [3.184, 0.437, 23.343], [4.934, 1.732, 22.975], [8.079, 2.066, 13.655], [10.058, 1.63, 18.963], [6.698, 8.398, 16.196], [8.501, 0.006, 14.6], [2.944, 1.206, 11.518], [10.269, 3.985, 15.629], [9.688, 3.001, 13.085], [9.282, 4.545, 11.493], [6.437, 3.234, 16.962], [4.789, 0.406, 19.506], [7.014, 9.484, 14.876], [10.634, 6.538, 16.535], [1.88, 6.098, 16.418], [3.294, 7.017, 15.844], [6.988, 8.266, 13.62], [9.337, 5.468, 15.972], [6.949, 6.838, 18.831], [9.962, 6.863, 19.118], [8.169, 6.002, 14.78], [2.129, 5.041, 14.931], [4.393, 2.047, 19.205], [3.126, 8.713, 18.248]]}, "run_times": ["melt and quench of 2 cells with the learned potential PET-MAD, 64 runs (163 atoms): 1,989 to 5,285 s each on 4 vCPUs (AMD EPYC, Intel Xeon).", "r²SCAN relaxation, 127 runs (163 atoms): 100 to 832 s each on 16 vCPUs (AMD EPYC, Intel Xeon).", "HSE06 single point, 4 runs (163 atoms): 403 to 799 s each on 16 vCPUs (AMD EPYC, Intel Xeon)."]}